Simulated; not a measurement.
{"formula": "LaMg4Ni", "space_group": "Pmma", "property": "plasma frequency and Fermi velocity", "method": {"name": "r²SCAN", "program": "The DFT code and BoltzTraP2 26.3.1", "known_error": "In our tests on 28 metals, its plasma frequencies missed the measured ones by 13% in the median and were mostly too high, most of all in the magnets Fe and FeSn, at 1.7 and 2.6 times the measured."}, "notes": ["BoltzTraP2 interpolated the bands from 2280 irreducible k-points. The sums over the Fermi surface are at 300 K, without spin–orbit coupling. The plasma frequency is Drude's, unscreened. All electrons are taken to have one mean free path λ, which isn't calculated. Correlations that make electrons heavier are left out."], "structure": {"cell": {"a": 8.43, "b": 4.426, "c": 7.334}, "sites": [["La", "2e", 0.25, 0, 0.4182], ["Mg", "2a", 0, 0, 0], ["Mg", "2f", 0.25, 0.5, 0.0439], ["Mg", "4j", 0.0644, 0.5, 0.7072], ["Ni", "2e", 0.25, 0, 0.785]], "relaxed_in": "r²SCAN", "starting_structure": "a calculated one from the Alexandria database"}, "values": {"plasma_frequency_eV": 3.32, "rms_fermi_velocity_1e5_m_per_s": 3.77, "resistivity_times_mean_free_path_1e-16_ohm_m2": 18.3, "lowest_plasma_frequency_eV": 2.7, "highest_plasma_frequency_eV": 3.82, "resistivity_times_mean_free_path_along_best_axis_1e-16_ohm_m2": 14.3, "resistivity_times_mean_free_path_along_worst_axis_1e-16_ohm_m2": 25.4}, "ground_state": {"method": "r²SCAN", "program": "dft", "energy_above_hull_meV_per_atom": 17, "magnetic_order": "none"}, "notes_on_the_results": {"notes": ["The plasma frequency is 3.82 eV along b, 3.35 along a and 2.70 along c, with a root mean square of 3.32. On their own k-mesh, these sums have 0.68 states per eV and atom at the Fermi level.", "The resistivity times λ is 14.3 × 10⁻¹⁶ Ω m² along b, 18.2 along a and 25.4 along c, with a harmonic mean of 18.3."]}, "run_times": {"this_property": ["r²SCAN single point with band energies, 10 runs (12 atoms, 168 k-points): from 10 s (bands at 60 k-points) to 62 s (bands at 1,140 k-points) on 16 vCPUs, summing to 4.5 min.", "BoltzTraP2, band interpolation and Boltzmann transport, 5 runs (12 atoms, 7 bands): from 2 s (60 irreducible k-points) to 27 s (2,280 irreducible k-points) on 4 vCPUs (AMD EPYC), summing to 39 s.", "Together these used 74 vCPU-minutes."]}}